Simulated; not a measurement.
{"formula": "TiVO4", "space_group": "P2/c", "property": "magnetic ordering temperature, exchange couplings and magnons", "method": {"name": "r²SCAN+U (U = 1.4 eV on Ti and 1 eV on V) fit to collinear orders' energies, with a classical Monte Carlo", "program": "The DFT code and UppASD 6.0.2", "known_error": "On oxides and fluorides with a U it was mostly too low, and came within a quarter of the measured ordering temperature for 7 of 9 in our first test but only 1 of 11 in a second, where it gave 0.1 to 2 times the measured one, and it was far too high for a ferromagnetic iodide."}, "notes": ["The couplings are from the energies of collinear orders, with the relaxed crystal held. 21 runs were made, in cells of up to 24 atoms. The k-meshes have 72 to 144 points.", "The Curie–Weiss temperature is much rougher than an ordering temperature, and can have the wrong sign where couplings compete.", "A coupling's neighbours are the number of such pairs that an atom of its first site has, on average.", "With the same couplings, quantum spins S would have mean-field and Curie–Weiss temperatures (S + 1)/S times as large as these classical ones.", "With a U the couplings and magnons may still be too strong. Classical spins order too low, which can hide that in the temperature.", "The remaining notes are on the crystal's structure and ground state.", "r²SCAN+U can choose the wrong magnetic order, or give one to a crystal that really has none.", "A U can give moments to a compound with one d electron that really has none, as it does the metal SrVO₃, and VO₂, whose ions really pair."], "structure": {"cell": {"a": 4.512, "b": 5.415, "c": 4.928, "beta": 90.9}, "sites": [["Ti", "2e", 0, 0.1732, 0.25], ["V", "2f", 0.5, 0.6652, 0.25], ["O", "4g", 0.2287, 0.127, 0.5864], ["O", "4g", 0.2758, 0.379, 0.0831]], "relaxed_in": "r²SCAN+U (U = 1.4 eV on Ti and 1 eV on V)", "starting_structure": "a calculated one from the Alexandria database"}, "values": {"curie_temperature_K": 32, "mean_field_temperature_K": 41, "curie_weiss_temperature_K": 41, "model_keeps_the_order": true, "magnon_bandwidth_meV": 37, "spin_wave_stiffness_meV_Å2": 70, "exchange_stiffness_pJ_per_m": 0.46, "mean_spins_with_what_they_induce_μB": {"V": 1.0}, "chief_couplings": [{"pair": "V–V", "distance_Å": 3.04, "neighbours": 2, "J_meV": 2.14}, {"pair": "V–V", "distance_Å": 4.38, "neighbours": 2, "J_meV": 0.11}, {"pair": "V–V", "distance_Å": 4.51, "neighbours": 2, "J_meV": 1.33}, {"pair": "V–V", "distance_Å": 4.93, "neighbours": 2, "J_meV": 0.37}, {"pair": "V–V", "distance_Å": 5.41, "neighbours": 2, "J_meV": 0.11}, {"pair": "V–V", "distance_Å": 5.41, "neighbours": 2, "J_meV": 0.07}, {"pair": "V–V", "distance_Å": 6.26, "neighbours": 2, "J_meV": 0.74}, {"pair": "V–V", "distance_Å": 6.63, "neighbours": 2, "J_meV": 0.28}, {"pair": "V–V", "distance_Å": 7.05, "neighbours": 4, "J_meV": 0.09}]}, "ground_state": {"method": "r²SCAN+U", "program": "dft", "energy_above_hull_meV_per_atom": 30, "magnetic_order": "ferromagnetic"}, "notes_on_the_results": {"notes": ["They are fitted to E = −Σ J e·e over pairs of unit vectors, so a positive J favours parallel spins. There are 10 couplings, out to 7.3 Å, which take in those of longer bonds. Of the couplings, 1 is too small to tell from none, and taken as none. The fit has no separate term for 3 bonds within that reach, the shortest at 5.48 Å, so their couplings are either missing or taken in by others. The fit misses the energies by 0.06 meV per spin, where those energies span 9.2 meV per spin.", "All of one atom's couplings add up to: V +10.7 meV.", "In the model this order is stable against every small turn, so no spiral, canting or other order lies lower.", "The magnons are from linear spin-wave theory without anisotropy. Their stiffness is the geometric mean of three principal values that run from 53 to 120 meV Å².", "The remaining notes are on the crystal's structure and ground state.", "Another structure of this formula, one from Alexandria in space group C2/m, lies 25 meV per atom below the crystal.", "The gap depends on the magnetic order: on the k-points of the final runs in r²SCAN+U, an order with opposed spins at +2.4 meV per V has a gap about 0.4 eV wider than the given order's."]}, "run_times": {"this_property": ["r²SCAN+U single point, 2 runs (12 atoms, 144 k-points, spin-polarised): 20 to 34 s each on 4 vCPUs (AMD EPYC).", "r²SCAN+U single point, 19 runs (24 atoms, spin-polarised): from 9 s to 27 s (both of those: 80 k-points) on 16 vCPUs (AMD EPYC), summing to 5.2 min.", "UppASD, classical Heisenberg Monte Carlo temperature scan with the model's ground state and spin waves (2 spins and 20 couplings per cell, supercells of some thousands of spins): 16 s on 16 vCPUs (Intel Xeon).", "Together these used 91 vCPU-minutes."]}}